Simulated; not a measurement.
{"formula": "Fe4Rh", "space_group": "R-3m", "property": "magnetocrystalline anisotropy and orbital moments", "method": {"name": "r²SCAN with spin–orbit coupling, in the projected form, by second variation, summed by tetrahedra", "program": "dft", "known_error": "On 20 ferromagnetic metals in our tests, given their measured structures and orders, it had the measured easy direction for 16 and the anisotropy constant within a factor of two for 10, but another order can reverse its sign. r²SCAN has no unique form for spins that can tilt. On 60 random magnets with small cells, in the DFT code but with smearing, older PAW data and coarser k-meshes, the spin–orbit part in its multicollinear form, which we trust less, differed from the projected form's by a median of 21%, and had the other sign for 6. In the projected form, second variation came within 10% of self-consistent runs for 56 of the 58 of those that had both."}, "notes": ["These values belong to the calculated collinear order, which may well not be the real one, and another order would have others.", "The anisotropy is for 0 K, and includes the dipolar energy. We haven't tested the orbital moments against measurements.", "An element's sites are numbered as they come in the structure.", "The remaining notes are on the crystal's structure and ground state.", "Another structure of this formula, one from Alexandria in space group I4/m, lies 6 meV per atom below the crystal.", "r²SCAN puts the magnetic metals Cr, Fe and Co too low in energy beside many of their compounds, so one that has been made can seem unstable, most of all where that element is among its competing phases.", "r²SCAN can give a metal moments that are too large, or that the real one lacks, and can choose the wrong order."], "caution": "The crystal's structure or ground state is in some doubt; see the notes after the results.", "structure": {"cell": {"a": 4.113, "c": 12.735}, "sites": [["Fe", "6c", 0, 0, 0.1991], ["Fe", "6c", 0, 0, 0.4027], ["Rh", "3a", 0, 0, 0]], "relaxed_in": "r²SCAN", "starting_structure": "a calculated one from the Alexandria database"}, "values": {"anisotropy_constant_MJ_per_m3": -0.21, "anisotropy_energy_meV_per_magnetic_atom": -0.021, "easy_plane_at_right_angles_to": "c", "direction_is_clear_of_the_k_point_error": true, "field_that_turns_it_out_of_the_plane_T": 0.23, "spin_magnetisation_T": 2.3, "orbital_moments_μB": {"spins along c": {"Fe1": 0.055, "Fe2": 0.057, "Rh": 0.06}, "spins along a": {"Fe1": 0.058, "Fe2": 0.058, "Rh": 0.06}}}, "measured": ["Measured on Fe0.8Rh0.2 (alloy): saturation moment per atom 2.42 μB."], "ground_state": {"method": "r²SCAN", "program": "dft", "energy_above_hull_meV_per_atom": 13, "magnetic_order": "ferromagnetic"}, "notes_on_the_results": {"notes": ["Spin–orbit coupling is added to the collinear state by second variation. In r²SCAN the spin moments within atomic spheres are Fe1 2.92, Fe2 3.03, Rh 1.00 μB. The magnetic atoms are taken to be those of Fe1 and Fe2.", "The spins lie in the plane at right angles to c. Along c they cost 0.0208 meV per magnetic atom more, so K = −0.215 MJ/m³, to within about 0.032 from the k-points and how they are summed.", "In meV per magnetic atom, the energy along a less that along c is made of −0.0140 from spin–orbit coupling in second variation with smearing, −0.0041 from removing the smearing and −0.0027 from the dipolar fields between the atoms (without a sample's shape). Half the change in each element's spin–orbit energy is Fe −0.0078, Rh −0.0065. That splits what two elements cause together equally between them, and would add up to the first part if second order were exact.", "Orbital moments are means over a site's atoms, projected on orthogonalised (Löwdin) atomic orbitals, in second variation, and positive where parallel to the atom's spin.", "As a magnet it has no easy axis, and so no magnetic hardness.", "The dipolar part is summed over the spin density of the run without spin–orbit coupling. It leaves out each atom's field on itself, taking an atom to be all the points that lie nearest to it.", "In its projected form, r²SCAN sees the spin density only along the direction that is being tested, so a tilt of the spins away from that direction has no exchange field.", "The finest k-mesh has 5,400 points. The directions' energies are summed on it by tetrahedra, which have no smearing but converge more slowly with the k-mesh. The density, the spin and orbital moments and the elements' shares have a Gaussian smearing of 0.1 eV. The PAW data and the cutoff, of 561 eV, are the defaults of the DFT code.", "The remaining notes are on the crystal's structure and ground state.", "The ground state leaves out spin–orbit coupling, which is strong on Rh, and can change or remove the moments, and with them the order and any gap."]}, "run_times": {"this_property": ["r²SCAN single point (5 atoms, 675 k-points, spin-polarised): 46 s on 4 vCPUs (Intel Xeon).", "NumPy and SciPy, dipolar sum over the spin density: 30 s on 4 vCPUs (Intel Xeon).", "r²SCAN single point with force-theorem magnetic anisotropy, continued from the converged state (5 atoms, 675 k-points, 5,400-point k-mesh for the non-self-consistent bands, spin-polarised): 5.9 min on 4 vCPUs (Intel Xeon).", "Together these used 29 vCPU-minutes."]}}